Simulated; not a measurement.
{"series": "β-Hydride elimination from iBu in M(iBu)4, in the gas", "what_changes": "the central atom, M", "about": "These values are gathered from the members' own records, and the series may have further members that aren't given here. A pair of members is compared in the methods that have both. The methods disagree on it if two put it in opposite orders, each by more than any stated margin, and it's otherwise too close to tell if one is within that margin. Signs are counted likewise. A percentage is null where the mean size is within the margin. Agreement between methods doesn't show that they're right.", "quantities": [{"quantity": "the reaction's enthalpy at 298 K, in kJ/mol", "methods_and_checks": ["Single points, in Gaussian bases, on PBE0-D3(BJ) structures, with shared vibrational and spin–orbit terms. CCSD(T) is in a triple-zeta basis, with MP2's correction to quadruple zeta. A member may never have been made. The check that follows covers only the members that are marked as within it. On 16 measured enthalpies of reductive elimination (of H2, CH4, SiH4 or a halogen, mostly from groups 13 and 14), ωB97M-V is off by a mean of 11 kJ/mol (3.7%), and passes the marks that were set beforehand."], "members": [{"member": "Ti(iBu)4", "ωB97M-V": 120.0, "PBE0-D3(BJ)": 125.4, "r²SCAN-D4": 120.7, "ωB97M(2)": 118.6}, {"member": "Zr(iBu)4", "ωB97M-V": 103.0, "PBE0-D3(BJ)": 106.4, "r²SCAN-D4": 101.9, "ωB97M(2)": 100.8}, {"member": "Hf(iBu)4", "ωB97M-V": 114.8, "PBE0-D3(BJ)": 122.4, "r²SCAN-D4": 115.8, "ωB97M(2)": 119.6}, {"member": "V(iBu)4", "ωB97M-V": 104.3, "PBE0-D3(BJ)": 115.8, "r²SCAN-D4": 106.7, "ωB97M(2)": 103.7}, {"member": "Si(iBu)4", "ωB97M-V": 111.1, "PBE0-D3(BJ)": 115.8, "r²SCAN-D4": 105.0, "ωB97M(2)": 108.7}, {"member": "Ge(iBu)4", "ωB97M-V": 101.9, "PBE0-D3(BJ)": 106.7, "r²SCAN-D4": 96.5, "ωB97M(2)": 102.7}, {"member": "Sn(iBu)4", "ωB97M-V": 94.2, "PBE0-D3(BJ)": 99.9, "r²SCAN-D4": 90.4, "ωB97M(2)": 96.5}], "agreement": {"margin": 4.0, "all methods": {"on_each_member's_sign": {"agree": 7, "disagree": 0}, "on_each_pair's_order": {"agree": 14, "disagree": 0, "too_close_to_tell": 7}}, "PBE0-D3(BJ) against ωB97M-V": {"on_each_member's_sign": {"agree": 7, "disagree": 0}, "on_each_pair's_order": {"agree": 15, "disagree": 0, "too_close_to_tell": 6}, "mean_difference": 6.16, "mean_absolute_difference_as_percent_of_the_mean_size": 5.8, "mean_absolute_difference_in_changes_between_members_as_percent_of_their_mean_size": 27.9}, "r²SCAN-D4 against ωB97M-V": {"on_each_member's_sign": {"agree": 7, "disagree": 0}, "on_each_pair's_order": {"agree": 15, "disagree": 0, "too_close_to_tell": 6}, "mean_difference": -1.76, "mean_absolute_difference_as_percent_of_the_mean_size": 2.7, "mean_absolute_difference_in_changes_between_members_as_percent_of_their_mean_size": 38.5}, "ωB97M(2) against ωB97M-V": {"on_each_member's_sign": {"agree": 7, "disagree": 0}, "on_each_pair's_order": {"agree": 16, "disagree": 0, "too_close_to_tell": 5}, "mean_difference": 0.186, "mean_absolute_difference_as_percent_of_the_mean_size": 1.9, "mean_absolute_difference_in_changes_between_members_as_percent_of_their_mean_size": 29.5}}}, {"quantity": "the saddle point's enthalpy over the separate reactants at 298 K, in kJ/mol", "methods_and_checks": ["Single points, in Gaussian bases, on PBE0-D3(BJ) structures, with shared vibrational and spin–orbit terms. CCSD(T) is in a triple-zeta basis, with MP2's correction to quadruple zeta. A member may never have been made. The check that follows covers only the members that are marked as within it. A check on 9 measured activation energies (of β-hydride elimination from alkyls of B, Al and Ga, and of the decay of SiH4, Si2H6 and GeH4) missed its marks, as only 5 gave a saddle in PBE0. With ωB97M-V added for such saddles, 9 of the same cases give one, and ωB97M-V is off by a mean of 10 kJ/mol (6.3%), and most on Si2H6, whose saddle lies under its products. Its changes between like molecules are 83% off, and too few are clear for a verdict."], "members": [{"member": "Ti(iBu)4", "note": "PBE0-D3(BJ) gave no saddle here that could be followed down to both sides, so for this barrier the structures and vibrations of the saddle and the reactants are ωB97M-V's. In enthalpy the saddle lies below the separate products, so parting those takes more than this barrier.", "ωB97M-V": 108.9, "PBE0-D3(BJ)": 113.5, "r²SCAN-D4": 110.1, "ωB97M(2)": 105.9}, {"member": "Zr(iBu)4", "note": "In enthalpy the saddle lies below the separate products, so parting those takes more than this barrier.", "ωB97M-V": 93.6, "PBE0-D3(BJ)": 99.0, "r²SCAN-D4": 92.2, "ωB97M(2)": 95.8}, {"member": "Hf(iBu)4", "note": "In enthalpy the saddle lies below the separate products, so parting those takes more than this barrier.", "ωB97M-V": 96.1, "PBE0-D3(BJ)": 100.8, "r²SCAN-D4": 94.9, "ωB97M(2)": 97.3}, {"member": "Si(iBu)4", "ωB97M-V": 331.7, "PBE0-D3(BJ)": 323.4, "r²SCAN-D4": 313.6, "ωB97M(2)": 334.3}, {"member": "Ge(iBu)4", "ωB97M-V": 352.4, "PBE0-D3(BJ)": 340.6, "r²SCAN-D4": 330.8, "ωB97M(2)": 355.4}, {"member": "Sn(iBu)4", "ωB97M-V": 291.8, "PBE0-D3(BJ)": 282.2, "r²SCAN-D4": 265.7, "ωB97M(2)": 295.3}], "agreement": {"margin": 4.0, "all methods": {"on_each_member's_sign": {"agree": 6, "disagree": 0}, "on_each_pair's_order": {"agree": 14, "disagree": 0, "too_close_to_tell": 1}}, "PBE0-D3(BJ) against ωB97M-V": {"on_each_member's_sign": {"agree": 6, "disagree": 0}, "on_each_pair's_order": {"agree": 14, "disagree": 0, "too_close_to_tell": 1}, "mean_difference": -2.5, "mean_absolute_difference_as_percent_of_the_mean_size": 3.5, "mean_absolute_difference_in_changes_between_members_as_percent_of_their_mean_size": 6.5}, "r²SCAN-D4 against ωB97M-V": {"on_each_member's_sign": {"agree": 6, "disagree": 0}, "on_each_pair's_order": {"agree": 14, "disagree": 0, "too_close_to_tell": 1}, "mean_difference": -11.2, "mean_absolute_difference_as_percent_of_the_mean_size": 5.5, "mean_absolute_difference_in_changes_between_members_as_percent_of_their_mean_size": 9.8}, "ωB97M(2) against ωB97M-V": {"on_each_member's_sign": {"agree": 6, "disagree": 0}, "on_each_pair's_order": {"agree": 14, "disagree": 0, "too_close_to_tell": 1}, "mean_difference": 1.58, "mean_absolute_difference_as_percent_of_the_mean_size": 1.2, "mean_absolute_difference_in_changes_between_members_as_percent_of_their_mean_size": 1.8}}}]}